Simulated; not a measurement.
{"formula": "Ba2LuCu3O6", "space_group": "P4/mmm", "property": "magnetic ordering temperature, exchange couplings and magnons", "method": {"name": "r²SCAN linear response, with a classical Monte Carlo", "program": "The DFT code and UppASD 6.0.2"}, "notes": ["The spins are turned slightly, with all the electrons free to relax, and the energy is mapped on E = −Σ J e·e over pairs of unit vectors, so a positive J favours parallel spins.", "The response leaves out the U with which the crystal was relaxed.", "The Curie–Weiss temperature is much rougher than an ordering temperature, and can have the wrong sign where couplings compete.", "A coupling's neighbours are the number of such pairs that an atom of its first site has, on average.", "With the same couplings, quantum spins S would have mean-field and Curie–Weiss temperatures (S + 1)/S times as large as these classical ones.", "An element's sites are numbered as they come in the structure.", "The remaining notes are on the crystal's structure and ground state.", "In our tests on ten oxides and oxychlorides of divalent Cu, the gap in r²SCAN with a U missed measured ones by 0.4 eV on average, and was from 1.0 too narrow to 0.4 too wide.", "r²SCAN+U can choose the wrong magnetic order, or give one to a crystal that really has none."], "caution": "Some of these results are doubtful; see the notes after them.", "structure": {"cell": {"a": 3.836, "c": 11.857}, "sites": [["Ba", "2g", 0, 0, 0.304], ["Lu", "1a", 0, 0, 0], ["Cu", "1d", 0.5, 0.5, 0.5], ["Cu", "2h", 0.5, 0.5, 0.1346], ["O", "2h", 0.5, 0.5, 0.3472], ["O", "4i", 0, 0.5, 0.1172]], "relaxed_in": "r²SCAN+U (U = 3 eV on Cu)", "starting_structure": "a measured one from the Crystallography Open Database"}, "values": {"neel_temperature_K": 232, "mean_field_temperature_K": 396, "curie_weiss_temperature_K": -339, "model_keeps_the_order": true, "magnon_bandwidth_meV": 439, "fastest_magnon_speed_km_per_s": 140, "slowest_magnon_speed_km_per_s": 7.0, "mean_spins_with_what_they_induce_μB": {"Cu2": 0.64}, "chief_couplings": [{"pair": "Cu2–Cu2", "distance_Å": 3.19, "neighbours": 1, "spins": "opposed", "J_meV": -2.9}, {"pair": "Cu2–Cu2", "distance_Å": 3.84, "neighbours": 4, "spins": "opposed", "J_meV": -20.3}, {"pair": "Cu2–Cu2", "distance_Å": 4.99, "neighbours": 4, "spins": "parallel", "J_meV": 0.5}, {"pair": "Cu2–Cu2", "distance_Å": 5.42, "neighbours": 4, "spins": "parallel", "J_meV": 5.5}, {"pair": "Cu2–Cu2", "distance_Å": 7.67, "neighbours": 4, "spins": "parallel", "J_meV": -5.0}, {"pair": "Cu2–Cu2", "distance_Å": 8.58, "neighbours": 8, "spins": "opposed", "J_meV": -1.2}, {"pair": "Cu2–Cu2", "distance_Å": 8.67, "neighbours": 1, "spins": "opposed", "J_meV": -0.01}, {"pair": "Cu2–Cu2", "distance_Å": 10.85, "neighbours": 4, "spins": "parallel", "J_meV": 1.8}]}, "ground_state": {"method": "r²SCAN+U", "program": "dft", "energy_above_hull_meV_per_atom": 4, "magnetic_order": "antiferromagnetic"}, "notes_on_the_results": {"notes": ["In this calculation it is an insulator, with a gap of 0.39 eV. That is judged on a k-mesh, between whose points so narrow a gap may close.", "All of one atom's couplings add up to: Cu2 +102 meV. In such a sum each counts as positive where it favours this order. The model fades them out between 7 and 14 Å, and each sum is of the faded ones, though the chief couplings are given whole. In the model, parallel spins lie 95 meV per spin above this order, with the structure held.", "In the model this order is stable against every small turn, so no spiral, canting or other order lies lower.", "In one direction its order has next to no stiffness, since its layers or chains are hardly coupled or since couplings cancel, and a lone layer or chain of such spins never quite orders. So the Monte Carlo's figure is only an estimate: the temperature at which the order spreads across the finite sample that was simulated, or across one of its layers. Whether and where the real crystal orders would depend on its anisotropy and on quantum fluctuations, which are left out.", "The magnons are from linear spin-wave theory without anisotropy. The highest magnons lie above this calculation's gap of about 0.39 eV, though the theory assumes that they lie far below the electrons' own excitations. So their bandwidth may be far too high.", "The response is on a k-mesh of 72 points, with a smearing of 0.05 eV.", "On Cu, r²SCAN's magnons are probably too high, as Sr₂CuO₂Cl₂'s are by nearly half."]}, "run_times": {"this_property": ["r²SCAN single point (24 atoms, 75 k-points, spin-polarised, light settings): 57 s on 4 vCPUs (AMD EPYC).", "r²SCAN single point with exchange couplings (24 atoms, 72 k-points, spin-polarised): 2.2 min on 16 vCPUs (Intel Xeon).", "UppASD, classical Heisenberg Monte Carlo temperature scan with the model's ground state and spin waves (4 spins and 248 couplings per cell, supercells of some thousands of spins): 4.0 min on 2 vCPUs (AMD EPYC).", "Together these used 47 vCPU-minutes."]}}